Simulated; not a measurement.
{"formula": "NiCu6", "space_group": "R-3m", "property": "Bader charges", "method": {"name": "r²SCAN, with Bader's analysis of the density", "program": "our DFT code", "known_error": "In our tests on over 100 crystals, our DFT code's and VASP's mean charges of an element differed by 0.01 e in the median, and by about 0.3 e at most, in perchlorates, where our DFT code's match a calculation with all the electrons."}, "notes": ["A Bader charge is not an oxidation state: in a salt it's usually smaller, and in an alloy it also counts how the atoms share the space.", "Our own script averages the atoms' charges, and gives any maximum of the density on a bond between two like atoms of a non-metal or metalloid to those atoms.", "Electrons between the atoms, as in an electride, count as an atom's unless the density has a maximum there."], "values": {"mean_charges_e": {"Ni": -0.07, "Cu": 0.01}, "mean_basin_volumes_Å3": {"Ni": 11.5, "Cu": 11.3}}, "structure": {"cell": {"a": 3.998, "c": 17.146}, "sites": [["Ni", "3a", 0, 0, 0], ["Cu", "6c", 0, 0, 0.1424], ["Cu", "6c", 0, 0, 0.2856], ["Cu", "6c", 0, 0, 0.4274]], "relaxed_in": "r²SCAN", "starting_structure": "a calculated one from the Alexandria database"}, "ground_state": {"method": "r²SCAN", "program": "our DFT code", "energy_above_hull_meV_per_atom": 50, "magnetic_order": "none"}, "run_times": {"this_property": ["Our DFT code, r²SCAN single point with Bader charges (7 atoms, 1,323 k-points): 29 s on 4 vCPUs (AMD EPYC)."]}}